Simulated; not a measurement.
{"formula": "W2C", "space_group": "Pbcn", "property": "dilute substitutional solute", "of": {"solute": "Ru"}, "method": {"name": "r²SCAN supercell, relaxed in a fixed cell and corrected for its strain", "program": "dft", "known_error": "In pure non-magnetic metals, plain r²SCAN missed 22 measured heats of solution by 0.13 eV on average and up to 0.5, 32 changes of volume by 0.6 Å³ and up to 3.8, with transition metals' the worst, and 18 bindings with a vacancy by 0.07 eV and up to 0.2, and all three heats at saturation were 0.3 to 0.7 eV too high; no compound was checked."}, "notes": ["One atom of Ru took the place of one of W or C in a supercell of 48 atoms that repeats every 9.3 Å, and the atoms were relaxed in the fixed cell. Each of two unlike sites was calculated.", "No site between the atoms was calculated. Each relaxation kept its starting symmetry, so a lower form with less would have been missed. Zero-point motion and the entropy of vibrations are left out.", "The values leave out spin–orbit coupling."], "values": {"replaces": "W", "heat_of_solution_from_its_element_eV": 0.68, "chemical_potential_of_the_replaced_atom_for_that_heat_from_its_element_eV": 0.0, "heat_of_solution_at_saturation_eV": 0.75, "change_of_volume_Å3_per_solute_atom": -1.1}, "structure": {"cell": {"a": 4.716, "b": 6.079, "c": 5.207}, "sites": [["W", "8d", 0.244, 0.1232, 0.0811], ["C", "4c", 0, 0.3788, 0.25]], "relaxed_in": "r²SCAN", "starting_structure": "a calculated one from the Materials Project"}, "ground_state": {"method": "r²SCAN", "program": "dft", "energy_above_hull_meV_per_atom": 110, "magnetic_order": "none"}, "notes_on_the_results": {"notes": ["Its heat of solution on W is 0.68 eV, counted from hcp Ru (space group P6_3/mmc). That is for the growth of the host that favours the solute most, with a chemical potential, counted from the element at 0 K, of 0.00 eV for W, in equilibrium with solid WC from the Materials Project. It would be 5.55 eV on C, in the growth that favours each. At saturation the heat on W is 0.75 eV, with chemical potentials, counted from the elements at 0 K, of −0.07 eV for Ru and 0.00 eV for W, in equilibrium with solid WC from the Materials Project and solid WRu₃ from the Materials Project. The higher that is, the less dissolves. The host lies 110 meV per atom above its competing phases, which set the chemical potentials. Its own atoms' are on average that much higher, and one element's may be several times that, which would shift the heats.", "Relaxing moves the nearest atoms: 3 C by 0.01 Å inwards on average. By the cell's stress and the host's bulk modulus, each atom of Ru would shrink the crystal by 1.1 Å³, or 9% of a mean atom's volume. The Ru has next to no moment."]}, "run_times": {"this_property": ["Choice of a supercell: 2 s on 16 vCPUs (AMD EPYC).", "r²SCAN single point, 7 runs: from 10 s (12 atoms, 1,024 k-points) to 5.0 min (48 atoms, 256 k-points) on 16 vCPUs (AMD EPYC), summing to 11 min.", "r²SCAN relaxation in a fixed cell, 4 runs (48 atoms, 3×3×3 k-mesh): from 37 s (5 steps) to 83 s (12 steps) on 16 vCPUs (AMD EPYC), summing to 3.6 min.", "Together these used 3.9 vCPU-hours.", "Its runs, timed or not, include those on the perfect crystal, but not any shared ones behind its elements' energies and its competing phases."]}}